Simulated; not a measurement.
{"material": "amorphous Hf₅₇Al₄₃ oxide", "family": "amorphous high-κ oxides", "design": {"base": "Al", "second": "Hf", "second_percent": 57, "third": null, "third_percent": 0, "fourth": null, "fourth_percent": 0, "nitrogen": 0}, "nominal_atomic_percent": {"Al": 15.44, "Hf": 20.47, "O": 64.09}, "method": "One cell of this glass, which learned potentials quenched from the melt and DFT then relaxed. One cell's values scatter about the glass's. Springs kept the hot anions from pairing. So fast a quench leaves more disorder than a real glass has, and the composition may really crystallise or unmix. VASP then calculated the cells in r²SCAN+rVV10 at one k-point, without spin. A learned potential proposes how the ions follow a strain or a field, and directions in which it slides are pinned. That can leave one cell's modulus a fifth too high. The moduli are Voigt's averages, an upper bound. Neighbours are counted within 1.32 times the cation's usual distance to its three nearest anions, and their means are over the cations. The mean bond length averages each kind of bond's median. The formation energy is from the elements' crystals and molecules, with no correction. The electrons' responses are plain r²SCAN's. The spectrum is of independent electrons on a finer mesh, with the empty bands raised by HSE06's shift. Tauc's line is fitted where α is 30,000 to 200,000 per cm, and no gap is given where it ends well below the cells' lowest transitions. The index is at 633 nm, from ε∞ in a finite field, with that spectrum's dispersion.", "check_against_measurements": {"summary": "Against measurements on dense films and bulk glasses of oxides and oxynitrides, this method's mean error, and its root-mean-square error in a change, were: density 1% low and 5% (45 cases); Young's modulus 18% low and 21% (29 cases); index 1% high and 3% (34 cases); dielectric constant κ 3% low and 37% (76 cases); Tauc gap 13% low and 23% (31 cases, and 1 with no value). Over amorphous materials of all sorts, they were 1% high and 2% for 50 bond lengths, and 1% high and 13% for 53 coordination numbers. No formation energy or thermal conductivity was compared.", "properties": {"density": {"bar": "met", "least_change_taken_as_resolved": "12%"}, "Young's modulus": {"bar": "missed, with an error in a change of 21% (23% among films), against a bar of 11% and 64% for predicting no change", "least_change_taken_as_resolved": "26%"}, "refractive index": {"bar": "missed, with an error in a change of 4.1% among films, against a bar of 3.5% and 19% for predicting no change", "least_change_taken_as_resolved": "7%"}, "dielectric constant κ": {"bar": "missed, with an error in a change of 37% (45% among films), against a bar of 15% and 90% for predicting no change", "least_change_taken_as_resolved": "57%"}, "Tauc gap": {"bar": "missed, with an error in a change of 23%, against a bar of 9% and 39% for predicting no change", "least_change_taken_as_resolved": "26%"}, "mean bond length": {"bar": "missed, with an error in a change of 2.7% among films, against a bar of 2% and 22% for predicting no change", "least_change_taken_as_resolved": "4%"}, "mean coordination number": {"bar": "missed, with an error in a change of 13% (15% among films), against a bar of 10% and 69% for predicting no change", "least_change_taken_as_resolved": "17%"}}}, "atoms_in_the_cell": {"Al": 16, "Hf": 21, "O": 66}, "density_g_per_cm3": 7.453, "youngs_modulus_gpa": 144.114, "mean_coordination": 5.892, "mean_bond_length_angstrom": 2.003, "formation_energy_ev_per_atom": -3.524, "static_dielectric_constant": 17.119, "refractive_index": 1.963, "tauc_gap_ev": 5.68, "bulk_modulus_gpa": 138.999, "shear_modulus_gpa": 54.292, "electronic_dielectric_constant": 3.76, "hse06_gap_between_levels_at_gamma_ev": 5.3, "failures": [], "structure_from_the_learned_potential": {"cubic_cell_side_angstrom": 10.54, "positions_angstrom": {"Al": [[3.718, 6.846, 6.095], [8.328, 0.832, 1.028], [6.936, 10.136, 6.479], [3.769, 10.106, 5.217], [6.542, 5.95, 5.034], [4.493, 3.906, 1.348], [4.484, 7.819, 3.343], [3.081, 1.632, 6.89], [1.506, 8.24, 4.407], [5.885, 7.652, 7.581], [10.374, 7.344, 2.36], [7.056, 6.358, 2.153], [8.341, 8.249, 0.483], [10.318, 2.902, 2.342], [4.913, 1.076, 1.275], [6.767, 0.086, 9.226]], "Hf": [[9.608, 5.025, 4.37], [7.181, 3.303, 2.988], [1.92, 1.574, 10.32], [4.089, 3.559, 4.71], [9.482, 2.984, 9.951], [9.898, 10.351, 9.064], [2.09, 5.433, 3.092], [3.897, 3.901, 8.351], [2.221, 8.84, 7.82], [5.151, 8.581, 0.112], [6.585, 2.764, 6.611], [6.551, 0.203, 3.612], [0.007, 2.702, 6.763], [6.327, 5.325, 9.898], [2.527, 1.251, 3.131], [1.22, 5.61, 7.653], [1.203, 9.15, 0.715], [2.664, 6.38, 10.458], [8.539, 5.265, 7.723], [9.936, 0.004, 4.105], [9.172, 8.379, 6.598]], "O": [[2.156, 9.976, 4.249], [4.647, 6.6, 9.931], [5.919, 6.727, 3.517], [0.442, 6.647, 3.873], [2.261, 4.732, 9.342], [0.211, 9.303, 7.52], [3.18, 5.396, 7.138], [5.454, 6.431, 6.292], [8.231, 6.005, 5.699], [3.105, 8.421, 0.252], [0.218, 4.673, 5.955], [5.551, 10.34, 5.335], [5.359, 8.776, 2.122], [4.035, 7.968, 7.591], [7.125, 6.545, 8.409], [9.89, 6.744, 7.546], [9.122, 3.133, 3.923], [1.92, 7.525, 6.11], [7.6, 9.816, 0.255], [6.767, 1.944, 4.506], [3.416, 5.463, 4.646], [8.33, 9.918, 7.895], [9.908, 8.559, 10.261], [8.231, 4.565, 9.747], [6.444, 0.965, 7.577], [4.527, 0.507, 2.915], [1.616, 7.192, 8.892], [0.5, 1.445, 3.027], [6.158, 4.201, 5.052], [4.82, 3.937, 10.141], [1.563, 10.187, 9.426], [10.299, 8.75, 4.989], [3.161, 1.998, 8.765], [3.079, 10.423, 6.875], [0.237, 4.579, 2.682], [5.194, 0.166, 10.361], [10.174, 0.496, 0.456], [8.112, 10.251, 5.119], [0.652, 2.96, 0.579], [0.325, 9.033, 2.556], [4.494, 2.801, 6.662], [1.956, 2.989, 6.797], [2.731, 7.445, 3.121], [6.112, 4.149, 8.038], [3.572, 2.281, 1.103], [2.246, 0.243, 1.308], [10.414, 1.131, 5.684], [7.09, 8.371, 6.453], [8.676, 7.366, 2.022], [6.313, 4.806, 1.395], [5.053, 3.375, 2.958], [8.096, 1.421, 9.741], [1.042, 6.9, 1.141], [6.045, 8.972, 8.842], [2.475, 3.353, 3.454], [3.303, 5.211, 1.516], [0.081, 1.75, 8.641], [8.444, 0.135, 2.696], [6.588, 1.529, 1.768], [6.872, 7.174, 0.472], [8.766, 2.715, 1.427], [7.897, 5.235, 3.257], [10.333, 4.304, 8.461], [3.39, 1.498, 5.001], [8.486, 3.318, 6.911], [4.117, 8.341, 4.97]]}}, "structure_relaxed_by_dft": {"cubic_cell_side_angstrom": 10.527, "positions_angstrom": {"Al": [[3.714, 6.842, 6.083], [8.314, 0.829, 1.027], [6.932, 10.121, 6.474], [3.761, 10.108, 5.199], [6.538, 5.948, 5.012], [4.484, 3.892, 1.353], [4.468, 7.825, 3.332], [3.078, 1.632, 6.881], [1.505, 8.235, 4.399], [5.877, 7.634, 7.562], [10.359, 7.326, 2.35], [7.047, 6.348, 2.148], [8.332, 8.23, 0.476], [10.298, 2.905, 2.344], [4.892, 1.05, 1.282], [6.762, 0.089, 9.207]], "Hf": [[9.595, 5.032, 4.369], [7.171, 3.298, 2.98], [1.906, 1.568, 10.305], [4.072, 3.59, 4.725], [9.475, 2.984, 9.946], [9.878, 10.331, 9.057], [2.079, 5.438, 3.066], [3.894, 3.889, 8.339], [2.212, 8.829, 7.813], [5.156, 8.563, 0.092], [6.583, 2.758, 6.58], [6.544, 0.195, 3.611], [0.006, 2.691, 6.759], [6.32, 5.296, 9.88], [2.522, 1.272, 3.13], [1.222, 5.591, 7.638], [1.219, 9.13, 0.722], [2.671, 6.362, 10.432], [8.535, 5.261, 7.723], [9.937, 10.526, 4.095], [9.16, 8.363, 6.586]], "O": [[2.139, 9.973, 4.243], [4.647, 6.577, 9.9], [5.901, 6.732, 3.502], [0.434, 6.638, 3.87], [2.263, 4.709, 9.323], [0.202, 9.284, 7.518], [3.186, 5.381, 7.113], [5.449, 6.424, 6.27], [8.219, 6.004, 5.702], [3.108, 8.404, 0.224], [0.208, 4.661, 5.952], [5.544, 10.335, 5.338], [5.341, 8.779, 2.105], [4.03, 7.955, 7.587], [7.115, 6.536, 8.403], [9.889, 6.732, 7.531], [9.113, 3.137, 3.927], [1.919, 7.515, 6.103], [7.6, 9.8, 0.243], [6.768, 1.948, 4.505], [3.41, 5.492, 4.625], [8.309, 9.908, 7.887], [9.904, 8.542, 10.257], [8.225, 4.561, 9.741], [6.446, 0.97, 7.564], [4.514, 0.5, 2.932], [1.619, 7.173, 8.875], [0.497, 1.451, 3.026], [6.14, 4.202, 5.06], [4.815, 3.909, 10.135], [1.555, 10.169, 9.423], [10.295, 8.734, 4.989], [3.154, 1.983, 8.754], [3.07, 10.412, 6.864], [0.227, 4.581, 2.671], [5.189, 0.162, 10.346], [10.159, 0.506, 0.454], [8.115, 10.239, 5.117], [0.649, 2.955, 0.595], [0.317, 9.017, 2.554], [4.5, 2.786, 6.654], [1.959, 2.998, 6.795], [2.715, 7.459, 3.101], [6.105, 4.145, 8.027], [3.562, 2.271, 1.119], [2.241, 0.244, 1.314], [10.419, 1.114, 5.688], [7.082, 8.354, 6.434], [8.66, 7.348, 2.018], [6.315, 4.791, 1.398], [5.041, 3.375, 2.967], [8.086, 1.422, 9.729], [1.053, 6.87, 1.147], [6.045, 8.96, 8.819], [2.469, 3.373, 3.452], [3.313, 5.21, 1.508], [0.088, 1.749, 8.637], [8.434, 0.135, 2.691], [6.572, 1.511, 1.772], [6.86, 7.159, 0.469], [8.744, 2.711, 1.435], [7.863, 5.239, 3.284], [10.325, 4.294, 8.457], [3.37, 1.514, 4.997], [8.482, 3.314, 6.913], [4.099, 8.343, 4.96]]}}, "run_times": ["melt and quench on the learned potential PET-MAD-S 1.6 (with VASP's single points, to correct its pressure), 4 runs (103 atoms): 2,897 to 6,478 s each on 4 vCPUs (AMD EPYC, Intel Xeon).", "r²SCAN+rVV10 relaxation in VASP, 6 runs (103 atoms): 232 to 1,431 s each on 16 vCPUs (AMD EPYC, Intel Xeon).", "r²SCAN response to a field in VASP, 4 runs (103 atoms): 755 to 1,940 s each on 16 vCPUs (AMD EPYC, Intel Xeon).", "r²SCAN+rVV10 force constants in VASP, 4 runs (103 atoms): 427 to 759 s each on 16 vCPUs (AMD EPYC, Intel Xeon).", "r²SCAN+rVV10 elastic constants in VASP, 6 runs (103 atoms): 656 to 1,142 s each on 16 vCPUs (AMD EPYC, Intel Xeon).", "HSE06 levels in VASP, 4 runs (103 atoms): 126 to 243 s each on 16 vCPUs (AMD EPYC, Intel Xeon).", "r²SCAN optical spectrum in VASP, 4 runs (103 atoms): 424 to 950 s each on 16 vCPUs (AMD EPYC, Intel Xeon).", "melt and quench on the learned potential PET-MAD-S 1.6, 2 runs (103 atoms): 4,311 to 4,903 s each on 4 vCPUs (Intel Xeon)."]}